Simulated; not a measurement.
{"formula": "ScNi4Zn8", "space_group": "I4/mmm", "property": "relaxed structure and formation energy", "method": {"name": "r²SCAN", "program": "dft", "known_error": "On alloys and other crystals with few anions or none in our tests, it missed measured formation enthalpies by 0.05 eV per atom and volumes by 1.5% on average. Its competing phases and elements may have used any of our builds. Put on one zero, their energies agreed within 0.13 meV per atom in nine of ten, but about one magnetic run in fifty ended in another state."}, "notes": ["A learned potential took the relaxation's first steps, and DFT finished it. No distortion of lower symmetry was looked for, except any that an order of spins or orbitals brings, so the crystal may be unstable against one.", "The hull is built from a list of measured and predicted phases of these elements, in the same method. Most of those were relaxed by a learned potential and then loosely by DFT, which in a few left the potential's cell as it was.", "In our tests the cohesive energies of 22 transition metals missed by 0.4 eV per atom on average, and a compound carries its elements' errors in proportion.", "The states at the Fermi level are averaged over about 0.1 eV.", "A label such as Zn1 counts that element's sites, in the structure's order.", "The formation energy is relative to hcp Sc (ferromagnetic in r²SCAN, unlike the real metal; the moments lower that metal by about 40 meV per Sc atom), ferromagnetic fcc Ni and hcp Zn.", "Our list of phases has no other structure of this formula, so none was compared."], "structure": {"cell": {"a": 8.35, "c": 4.973}, "sites": [["Sc", "2a", 0, 0, 0], ["Ni", "8f", 0.25, 0.25, 0.25], ["Zn", "8i", 0.3381, 0, 0], ["Zn", "8j", 0.2801, 0.5, 0]], "relaxed_in": "r²SCAN", "before_relaxation": {"source": "a calculated one from the Alexandria database", "space_group": "I4/mmm", "cell": {"a": 8.467, "c": 5.058}, "sites": [["Sc", "2a", 0, 0, 0], ["Ni", "8f", 0.25, 0.25, 0.25], ["Zn", "8i", 0.336, 0, 0], ["Zn", "8j", 0.2807, 0.5, 0]]}}, "values": {"formation_energy_eV_per_atom": -0.291, "energy_above_hull_meV_per_atom": 0, "cohesive_energy_eV_per_atom": 2.94, "band_gap_eV": 0.0, "states_at_fermi_level_per_eV_per_atom": 0.5, "unenhanced_sommerfeld_coefficient_mJ_per_K2_per_mol_of_atoms": 1.17, "density_g_per_cm3": 7.69, "volume_Å3_per_atom": 13.33, "magnetic_order": "none", "dimensions_of_bonding": 3, "is_polar": false, "nearest_neighbours_Å": {"Ni–Zn": 2.44, "Sc–Zn": 2.82}, "neighbours": {"Sc": "12 Zn (4 at 2.82 and 8 at 3.09 Å) and 8 Ni at 3.20 Å", "Ni": "8 Zn (4 at 2.44 and 4 at 2.54 Å), 2 Ni at 2.49 Å and 2 Sc at 3.20 Å [icosahedron]", "Zn1": "4 Ni at 2.54 Å, 9 Zn (2 at 2.68, 3 at 2.70 and 4 at 3.14 Å) and 1 Sc at 2.82 Å", "Zn2": "4 Ni at 2.44 Å, 6 Zn (2 at 2.60, 2 at 2.68 and 2 at 2.70 Å) and 2 Sc at 3.09 Å [distorted icosahedron]"}, "lowest_mixture_of_other_formulas": [{"formula": "ScNi2Zn3", "space_group": "Imm2", "share_of_atoms": 0.462, "formation_energy_eV_per_atom": -0.379, "structure_is_from": "our own calculations"}, {"formula": "Ni16Zn53", "space_group": "Cmce", "share_of_atoms": 0.43, "formation_energy_eV_per_atom": -0.201, "structure_is_from": "the Materials Project"}, {"formula": "NiZn", "space_group": "P4/mmm", "share_of_atoms": 0.108, "formation_energy_eV_per_atom": -0.254, "structure_is_from": "the Materials Project"}], "energy_above_that_mixture_meV_per_atom": -2}, "notes_on_the_results": {"notes": ["The relaxed crystal is itself among the listed phases, one from Alexandria.", "No lower state came from starting with parallel spins."]}, "run_times": {"relaxation_and_ground_state": ["The learned potential PET-OMat, first guess at the structure, which DFT may not use (13 atoms): 12 s on 4 vCPUs (AMD EPYC).", "r²SCAN single point, 5 runs (13 atoms): from 10 s (180 k-points, light settings) to 20 s (500 k-points) on 4 vCPUs (AMD EPYC), summing to 77 s.", "r²SCAN relaxation (13 atoms, 256 k-points, 6 steps): 13 s on 16 vCPUs (AMD EPYC).", "r²SCAN single point with band energies (13 atoms, 256 k-points, bands at 140 k-points): 15 s on 16 vCPUs (AMD EPYC).", "Together these used 13 vCPU-minutes."]}}